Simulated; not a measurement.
{"formula": "K4RaU3O12", "space_group": "R-3m", "property": "relaxed structure and formation energy", "method": {"name": "r²SCAN", "program": "dft", "known_error": "On compounds of Pa to Cm in our tests, with or without rVV10, it missed over 50 measured formation enthalpies by 0.07 to 0.08 eV per atom and 147 volumes by 2.2% on average."}, "notes": ["DFT took every step of the relaxation. No distortion of lower symmetry was looked for, except any that an order of spins or orbitals brings, so the crystal may be unstable against one.", "The values with spin–orbit coupling rest on a further run, with no atom moved. All the others leave it out. With Pa to Cm we haven't tested the coupling's effect on the formation energy against measurement, and it can differ much between functionals and between programs.", "The hull is built from a list of measured and predicted phases of these elements, in the same method. Most of those were relaxed by a learned potential and then loosely by DFT, which in a few left the potential's cell as it was.", "In our tests the cohesive energies of Th to Cm missed by up to 1 eV per atom.", "A label such as K1 counts that element's sites, in the structure's order.", "The formation energy is relative to bcc K, bcc Ra, α-U and O₂ molecules.", "Nearly all the compounds of Ra from which the hull is built are copies of like elements' compounds, so a missing competing phase is likelier than usual.", "Radium and uranium have no stable isotopes, so this crystal is radioactive.", "Where empty 5f levels set the gap, that in r²SCAN can be far narrower than a hybrid functional's, and we haven't tested it against measurement.", "With spin–orbit coupling a gap in r²SCAN is usually too narrow, so it needn't be nearer the real one than the gap without."], "values": {"formation_energy_eV_per_atom": -3.011, "energy_above_hull_meV_per_atom": 4, "cohesive_energy_eV_per_atom": 5.78, "band_gap_eV": 2.32, "gap_is_direct": false, "least_direct_gap_eV": 2.4, "density_g_per_cm3": 6.25, "volume_Å3_per_atom": 17.12, "magnetic_order": "none", "formation_energy_with_spin_orbit_eV_per_atom": -3.042, "band_gap_with_spin_orbit_eV": 1.75, "least_direct_gap_with_spin_orbit_eV": 1.83, "dimensions_of_bonding": 3, "is_polar": false, "nearest_neighbours_Å": {"U–O": 1.89, "K–O": 2.52, "Ra–O": 3.02}, "neighbours": {"K1": "6 O at 2.52 Å [KO₆ octahedron, angles 85 to 95°]", "K2": "12 O at 3.10 to 3.30 Å [KO₁₂ cuboctahedron]", "Ra": "12 O (6 at 3.02 and 6 at 3.08 Å) [RaO₁₂ cuboctahedron]", "U": "6 O (2 at 1.89 and 4 at 2.20 Å, the nearest two 180° apart) [UO₆ octahedron, uneven bonds]", "O1": "2 U at 2.20 Å (179° apart), 1 Ra at 3.08 Å and 3 K (1 at 3.10 and 2 at 3.15 Å)", "O2": "1 U at 1.89 Å, 4 K (1 at 2.52, 2 at 3.11 and 1 at 3.30 Å) and 1 Ra at 3.02 Å"}, "shortest_distances_of_other_pairs_Å": {"K–K": 3.79, "K–U": 3.79, "Ra–U": 3.79, "K–Ra": 3.89}, "lowest_mixture_of_other_formulas": [{"formula": "K2UO4", "space_group": "I4/mmm", "share_of_atoms": 0.7, "formation_energy_eV_per_atom": -2.853, "structure_is_from": "the Materials Project"}, {"formula": "RaUO4", "space_group": "Pbcm", "share_of_atoms": 0.3, "formation_energy_eV_per_atom": -3.393, "structure_is_by_analogy": true}], "energy_above_that_mixture_meV_per_atom": 4}, "structure": {"cell": {"a": 12.35, "c": 7.775}, "sites": [["K", "3a", 0, 0, 0], ["K", "9d", 0.5, 0, 0.5], ["Ra", "3b", 0, 0, 0.5], ["U", "9e", 0.5, 0, 0], ["O", "18g", 0.249, 0, 0.5], ["O", "18h", 0.0916, 0.9084, 0.2041]], "relaxed_in": "r²SCAN", "before_relaxation": {"source": "a guess, made by putting other elements into another crystal's structure, with its cell estimated from like compounds, by learned potentials and a fit to DFT's volumes", "space_group": "R-3m", "cell": {"a": 12.333, "c": 7.735}, "sites": [["K", "3a", 0, 0, 0], ["K", "9d", 0.5, 0, 0.5], ["Ra", "3b", 0, 0, 0.5], ["U", "9e", 0.5, 0, 0], ["O", "18g", 0.249, 0, 0.5], ["O", "18h", 0.0903, 0.9097, 0.2061]]}}, "notes_on_the_results": {"notes": ["Through its 12 O, Ra shares faces with 6 U. Through its 6 O, U shares faces with 2 Ra, and corners with 4 U (U–O–U 179°). That count leaves out K.", "Another structure of this formula, one built by analogy with a form of K₄BaU₃O₁₂, in space group Im-3m, lies 58 meV per atom above the crystal.", "The relaxed crystal is itself among the listed phases, one built by analogy with a form of K₄BaU₃O₁₂.", "No moments survive from a start with parallel spins.", "The band gap is indirect, from Γ to the zone-boundary point k = (0, 1, 0.5). The least direct gap lies at Γ. Here k is in the reciprocal axes of the conventional cell."]}, "run_times": {"relaxation_and_ground_state": ["r²SCAN single point, 3 runs (20 atoms): from 35 s (3×3×3 k-mesh, spin-polarised) to 57 s (5×5×5 k-mesh) on 4 vCPUs (Intel Xeon), summing to 2.2 min.", "r²SCAN relaxation (20 atoms, 3×3×3 k-mesh, 7 steps): 89 s on 4 vCPUs (Intel Xeon).", "r²SCAN single point with band energies (20 atoms, 3×3×3 k-mesh, bands at 45 k-points): 16 s on 16 vCPUs (Intel Xeon).", "r²SCAN single point with band energies, 2 runs (20 atoms, 3×3×3 k-mesh): 28 s (bands at 18 k-points) and 33 s (bands at 12 k-points) on 4 vCPUs (Intel Xeon).", "r²SCAN+SOC single point with band energies, 2 runs (20 atoms, 3×3×3 k-mesh): 2.0 min (bands at 10 k-points) and 4.3 min (with a search for the band edges over many further k-points) on 16 vCPUs (Intel Xeon).", "Together these used 2.1 vCPU-hours."]}}